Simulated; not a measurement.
{"formula": "NbCo3", "space_group": "P6_3mc", "property": "relaxed structure and ground state", "method": {"name": "PBE", "program": "dft", "in_general": "The crystal is relaxed with density functional theory in a plane-wave PAW code, using PBE, a GGA functional, with spin. DFT starts from a learned potential's guess (PET-MAD or PET-OMat) where that lies near the starting structure, and from the starting structure too where the guess goes far. A few collinear magnetic orders are tried wherever a moment survives, and the relaxation keeps the starting symmetry unless such an order lowers it. All this is at 0 K, for perfectly ordered crystals, without zero-point energy, spin–orbit coupling, a Hubbard U or long-range dispersion forces.", "caveats": ["The real crystal is a Laves phase of the MgNi₂ type, with Co on a quarter of the Nb sites. This is an ordered model of it."]}, "values": {"volume_Å3_per_atom": 12.36, "density_g_per_cm3": 9.06, "formation_energy_eV_per_atom": -0.109, "band_gap_eV": 0.0, "magnetic_order": "ferromagnetic", "net_spin_moment_μB_per_formula_unit": 2.25, "largest_atomic_spin_moment_μB": 1.44}, "structure": {"cell": {"a": 4.709, "c": 15.452}, "sites": [["Nb", "2a", 0, 0, 0], ["Nb", "2a", 0, 0, 0.1891], ["Nb", "2b", "1/3", "2/3", 0.271], ["Co", "2b", "1/3", "2/3", 0.4499], ["Co", "2b", "1/3", "2/3", 0.7245], ["Co", "2b", "1/3", "2/3", 0.9727], ["Co", "6c", 0.1648, 0.8352, 0.8506], ["Co", "6c", 0.5, 0.5, 0.5993]], "relaxed_in": "PBE", "starting_structure": "a calculated one from the Materials Project", "before_relaxation": {"space_group": "P6_3mc", "cell": {"a": 4.72, "c": 15.472}, "sites": [["Nb", "2a", 0, 0, 0], ["Nb", "2a", 0, 0, 0.19], ["Nb", "2b", "1/3", "2/3", 0.2693], ["Co", "2b", "1/3", "2/3", 0.4484], ["Co", "2b", "1/3", "2/3", 0.7239], ["Co", "2b", "1/3", "2/3", 0.9725], ["Co", "6c", 0.1648, 0.8352, 0.8505], ["Co", "6c", 0.4997, 0.5003, 0.5988]]}}, "notes_on_the_results": {"notes": ["Relaxed NbCo₃: space group P6_3mc, 24 atoms in the primitive cell, 12.36 Å³ per atom, 9.06 g/cm³", "Neighbours: Nb1 has 15 Co at 2.67 to 2.83 Å and 1 Nb at 2.92 Å. Nb2 has 12 Co (6 at 2.73, 3 at 2.77 and 3 at 2.83 Å) and 4 Nb (1 at 2.92 and 3 at 3.00 Å). Nb3 has 13 Co at 2.66 to 2.98 Å and 3 Nb at 3.00 Å. Co1 has 12 Co (3 at 2.68, 3 at 2.74 and 6 at 2.81 Å) and 4 Nb (1 at 2.76 and 3 at 2.83 Å). Co2 has 6 Co (3 at 2.36 and 3 at 2.38 Å) and 6 Nb (3 at 2.77 and 3 at 2.81 Å) [icosahedron]. Co3 has 9 Co (3 at 2.33, 3 at 2.38 and 3 at 2.74 Å) and 3 Nb at 2.75 Å [icosahedron]. Co4 has 8 Co (3 at 2.33, 3 at 2.38 and 2 at 2.81 Å) and 4 Nb (2 at 2.66, 1 at 2.67 and 1 at 2.83 Å) [icosahedron]. Co5 has 7 Co (6 at 2.35 to 2.38 and 1 at 2.68 Å) and 5 Nb (2 at 2.73, 2 at 2.81 and 1 at 2.98 Å) [icosahedron].", "Formation energy: −0.109 eV per atom, from bcc Nb (space group Im-3m) and ferromagnetic hcp Co (space group P6_3/mmc).", "Magnetism: undecided, since the lowest states are too close to rank with confidence. One has opposed spins and no net moment, and the results here are for another, which is ferromagnetic, with a net moment of 2.25 μB per formula unit (μ₀M = 0.531 T). The moments within atomic spheres, whose radii are about 0.4 of each atom's shortest bond and so grow with it, are Nb1 −0.21, Nb2 −0.19, Nb3 −0.26, Co1 1.44, Co2 0.82, Co3 1.06, Co4 0.76, Co5 0.80 μB. The opposed moments on Nb are too small to count in the order's name, and over 0.5 μB they would make it ferrimagnetic.", "This is the lowest state found from 89 collinear starts. On the structure relaxed from parallel spins, rougher runs with fewer k-points give the states these energies in meV per Co, by the share of Co2–Co5 pairs that are opposed: parallel, 0; half at 2.36 Å, +1.2; all at 2.36 Å, +4.2; no moments, +37. With each relaxed and with the full k-points, the best other state lies 0.8 meV per Co higher.", "Band gap (PBE): none, so it is a metal. The density of states at the Fermi level, averaged over about 0.1 eV, is 1.51 per eV per atom. Its spin polarisation is 40%, in favour of the minority spin."]}, "run_times": {"this_calculation": ["The learned potential PET-OMat, first guess at the structure, which DFT may not use (24 atoms): 7 s on 4 vCPUs (Intel Xeon).", "PBE single point, 3 runs (24 atoms): from 54 s (50 k-points, spin-polarised) to 89 s (192 k-points, light settings) on 4 vCPUs, summing to 3.8 min.", "PBE single point, 3 runs (spin-polarised): from 21 s (24 atoms, 256 k-points, light settings) to 6.8 min (48 atoms, 242 k-points) on 16 vCPUs, summing to 7.9 min.", "PBE relaxation, 2 runs (spin-polarised): 40 s (24 atoms, 192 k-points, 6 steps) and 16 min (48 atoms, 242 k-points, 4 steps) on 16 vCPUs.", "PBE single point, with its SCF unconverged, 3 runs (24 atoms, 192 k-points, spin-polarised, light settings): 7.5 to 22 min each on 4 vCPUs, summing to 38 min.", "PBE single point, with its SCF unconverged, 10 runs (spin-polarised, light settings): from 5.0 min to 22 min (both of those: 24 atoms, 192 k-points) on 16 vCPUs, summing to 1.8 h.", "PBE single point, 55 runs (24 atoms, 192 k-points, spin-polarised, light settings): 94 s to 22 min each on 16 vCPUs, summing to 5.2 h.", "PBE single point, 8 runs (24 atoms, 192 k-points, spin-polarised, light settings): 3.0 to 14 min each on 4 vCPUs, summing to 49 min.", "PBE single point, 26 runs (spin-polarised, light settings): from 3.5 min (24 atoms, 192 k-points) to 69 min (48 atoms, 128 k-points) on 32 vCPUs, summing to 4.3 h.", "PBE single point with band energies (24 atoms, 484 k-points, bands at 90 k-points, spin-polarised): 2.0 min on 16 vCPUs (AMD EPYC).", "Together these used 262 vCPU-hours."]}}